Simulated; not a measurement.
{"formula": "Ag2S", "space_group": "Cmcm", "property": "point defect", "of": {"defect": "S vacancy"}, "method": {"name": "r²SCAN supercell at one k-point, searched from several starting structures in PBEsol, corrected for its size, and set against HSE06's band edges", "program": "VASP 6.6.1, with our DFT code for the band edges and the permittivity, and pydefect 0.10.1 for the correction", "known_error": "Seven anion vacancies' levels were 0.6 eV from measured ones on average; formation energies were 0.5 eV off for Schottky and Frenkel pairs, nearly all in halides, and a like calculation of neutral oxygen vacancies was 0.8 eV off."}, "notes": ["Charges from +2 to −4 were calculated, in a supercell of 48 atoms whose images lie 10.1 Å apart. There, at one mean-value k-point, away from Γ, VASP relaxed 19 defect structures with PBEsol, and then, with r²SCAN, the best at each charge that the defect held. A relaxation stops, often at its first step in the second functional, once it is predicted to gain under 4 meV more in the first or 8 meV in the second, and that gain is counted. One that runs out of steps may have up to 50 meV left. The size correction (after Kumagai and Oba) uses a static permittivity of 11.6 to 12.5 by axis.", "Only the nearest neighbours are listed, so longer bonds may be left out.", "The remaining notes are on the crystal's structure and ground state.", "r²SCAN puts Cu's and Ag's filled d levels too high, so such a compound's gap is typically 0.6 to 1.1 eV too narrow, and can close."], "caution": "Some of these results are doubtful; see the notes after them.", "values": {"stable_charges": null, "transition_levels": null, "formation_energy_with_fermi_level_at_valence_band_top_eV": null, "formation_energy_with_fermi_level_in_mid_gap_eV": null}, "structure": {"cell": {"a": 4.759, "b": 6.964, "c": 7.379}, "sites": [["Ag", "4a", 0, 0, 0], ["Ag", "4c", 0, 0.3872, 0.25], ["S", "4c", 0, 0.7751, 0.25]], "relaxed_in": "r²SCAN", "starting_structure": "a measured one from the Crystallography Open Database"}, "ground_state": {"method": "r²SCAN", "program": "our DFT code", "energy_above_hull_meV_per_atom": 0, "magnetic_order": "none"}, "notes_on_the_results": {"notes": ["The band edges are HSE06's, by our DFT code, 2.1 eV apart. Aligned by the mean electrostatic potential, HSE06's valence-band top lies 0.48 eV below r²SCAN's, and its conduction-band bottom 0.13 eV above r²SCAN's, whose gap is 1.48 eV with the supercell's settings. Unless it is said below, a deep level stays put while those edges move, so its depth changes by that edge's shift.", "The defect's levels aren't settled, since at a charge of −4 the whole cell rearranged. Started from the same rearrangement, the perfect supercell gains nothing that matters in PBEsol, so the rearrangement is the defect's own, and reaches too far for this cell.", "The study goes on without counting those runs of the defect, so none of the numbers below is settled. That leaves no calculated state at a charge of −4, though one there may be stable. It may lie far lower, so any formation energy below may be far too high, and any charge beyond those that were calculated is a guess. The states that are counted give no level in the gap.", "At a charge of 0, one Ag atom nearby moves 1.6 Å towards the site, and then has 8 Ag at 2.77 to 3.08 Å and 2 S at 2.98 to 3.14 Å.", "Formation energy, not settled: 0.90 eV with the Fermi level in mid-gap (0.90 eV at the valence-band top and 0.90 eV at the conduction-band bottom), under the conditions of growth that favour the defect most, with a chemical potential, counted from the element at 0 K, of −0.37 eV for S, in equilibrium with elemental Ag. Under the conditions that favour it least, it costs 0.34 eV more.", "At a charge of −4 at least one starting structure didn't settle, or rearranged the whole cell, and is left out.", "These further numbers aren't settled. A state at a charge of −4 isn't counted, since the whole cell rearranged. If it is counted, then by r²SCAN's own states, at +2, +1, 0, −1, −2, −3 and −4, the uncounted state at a charge of −4 misses being stable by 0.92 eV.", "The remaining notes are on the crystal's structure and ground state.", "Its volume ends 8% larger than in the measured structure from which it began, which is beyond the usual error.", "The crystal's relaxation began in space group P2_1/c with 12 atoms in the primitive cell, and ended within 0.03 Å of the higher symmetry of space group Cmcm.", "Only estimates put some other structures of this formula higher, so one may still be lower. They rest partly on a stored DFT result in our DFT code's r²SCAN+rVV10, shifted by a fit to the scale of our DFT code's r²SCAN, and partly on a structure that a learned potential relaxed, and DFT didn't."]}, "run_times": {"this_property": ["Our DFT code, r²SCAN single point (6 atoms, 96 k-points): 7 s on 4 vCPUs (AMD EPYC).", "Our DFT code, HSE06 single point with band energies (6 atoms, 144 k-points, bands at 5 k-points): 69 s on 16 vCPUs (AMD EPYC).", "Our DFT code, r²SCAN single point with band energies (6 atoms, 144 k-points, bands at 4 k-points): 7 s on 4 vCPUs (AMD EPYC).", "Our DFT code, r²SCAN DFPT Γ-point phonons, permittivity and Born charges with their ground state (6 atoms, 144 k-points, 600-point k-mesh for the density and further k-points of its own for the field's response): 37 s on 16 vCPUs (AMD EPYC).", "pydefect, finite-size charge corrections, 25 runs: 2 to 3 s each on 4 vCPUs (AMD EPYC), summing to 51 s.", "Its runs, timed or not, include those on the perfect crystal, and any on an element, but not those behind its hull of competing phases."]}}